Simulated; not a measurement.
{"formula": "Na4Sc3VO8", "space_group": "R-3m", "property": "effective masses", "method": {"name": "r²SCAN+U without spin–orbit coupling or phonons, as the bare bands' conductivity masses, averaged over each edge's carriers at 300 K", "program": "The DFT code and BoltzTraP2 26.3.1"}, "notes": ["A carrier's mass is the harmonic mean over directions.", "The distance to the next band is the least at one k-point, among the states within 0.1 eV of the edge.", "The masses are averaged over magnetic domains.", "The moments are held in their order, which a real crystal may have lost at 300 K. Another order, even of nearly the same energy, can halve or double a heavy mass.", "Values are capped at 50 mₑ. A heavier mass is only rough, and the interpolation's noise can make it far too light.", "The calculated cell is nearly 8 copies of a smaller one. That folds the bands, so the next band can be the same one, brought from another wavevector.", "These masses can depend strongly on the U, and with the same U two codes differed by a quarter in one of our tests. Real carriers in such a crystal may hop as small polarons, which are left out.", "The remaining notes are on the crystal's structure and ground state.", "In our tests on oxides, the gap in r²SCAN with a U missed measured ones by 0.5 eV on average, and was about as often too wide as too narrow.", "r²SCAN+U can choose the wrong magnetic order, or give one to a crystal that really has none."], "caution": "Some of these results are doubtful; see the notes after them.", "values": {"electron_mass_mₑ": 6.1, "electron_masses_by_direction_mₑ": {"in the ab plane": 5.5, "along c": 7.9}, "electron_density_of_states_mass_mₑ": 4.5, "effective_density_of_conduction_states_at_300_K_per_cm3": 2.4e+20, "distance_to_the_next_conduction_band_of_its_spin_eV": 0.92, "hole_mass_mₑ": 7.4, "hole_masses_by_direction_mₑ": {"in the ab plane": 5.0, "along c": "over 50"}, "hole_density_of_states_mass_mₑ": 14, "effective_density_of_valence_states_at_300_K_per_cm3": 1.3e+21, "distance_to_the_next_valence_band_of_its_spin_eV": 0.0}, "structure": {"cell": {"a": 6.242, "c": 16.151}, "sites": [["Na", "3a", 0, 0, 0], ["Na", "9e", 0.5, 0, 0], ["Sc", "9d", 0.5, 0, 0.5], ["V", "3b", 0, 0, 0.5], ["O", "6c", 0, 0, 0.2348], ["O", "18h", 0.1634, 0.8366, 0.568]], "relaxed_in": "r²SCAN+U (U = 1 eV on V)", "starting_structure": "a calculated one from the Alexandria database"}, "ground_state": {"method": "r²SCAN+U", "program": "dft", "energy_above_hull_meV_per_atom": 12, "magnetic_order": "antiferromagnetic"}, "notes_on_the_results": {"notes": ["Holes: 5.01 mₑ in the ab plane and 160 along c, with a harmonic mean of 7.40. Their density-of-states mass, with all bands and valleys, is 13.6 mₑ. At the edge's own wavevector, the next band of its spin lies 0.11 eV lower. Among the states within 0.1 eV of the edge, that vertical distance falls to zero.", "The gap of these bands, 1.55 eV, is well under HSE06's, 3.05, but HSE06 can overstate the gaps of such compounds, so either may be the nearer."], "on_the_method": {"known_error": "We have no test on magnets or on bands as narrow as its electrons' and holes', whose masses depend strongly on the functional and the U, and whose real carriers often hop as small polarons."}}, "run_times": {"this_property": ["r²SCAN+U single point with band energies, 6 runs (32 atoms, 108 k-points, spin-polarised): from 23 s (bands at 50 k-points) to 2.3 min (bands at 320 k-points) on 16 vCPUs, summing to 7.0 min.", "BoltzTraP2, band interpolation and Boltzmann transport (32 atoms, 6 bands, 409 irreducible k-points): 4 s on 4 vCPUs (AMD EPYC).", "Together these used 1.9 vCPU-hours."]}}